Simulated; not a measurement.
{"formula": "FeWO4", "space_group": "Pbcn", "property": "orbital make-up of the electronic states", "method": {"name": "r²SCAN+U (U = 2.5 eV on Fe and 3 eV on W), with Löwdin's projections of the states", "program": "our DFT code", "known_error": "In our tests on eleven compounds of Cr to Ni, VASP's U, which acts on other orbitals than our DFT code's, gave the d states 1 to 9 points more of the valence edge, in one made the lowest empty state another band's, and moved the d states' centre up by up to 0.4 eV and the anion's p down by up to 0.6 in the five where those were compared, while another choice of orbitals often changes a share by 10 to 60% of itself."}, "notes": ["Our DFT code projects the states on free atoms' orbitals, made orthogonal by Löwdin's method, and our own script averages over energy, so counts and shares are approximate.", "A shell's centre is the mean energy of the middle 80% of its filled states, over all its element's atoms, and its marks are the means around their 10% and 90% points. Its count includes its share of the bonds, so a formally empty shell has one too.", "What a shell has below the lowest energy that is counted, as in the 2s bands of N, O and F, is left out, so its count can be short.", "Energies are from the valence-band top, and states are counted down to −12 eV. A shell may have gaps between its marks, so its centre is a mean and needn't be a level. Weight in a distant band can pull a mark far out, and the centre too.", "The U lowers the filled states of the shell that it acts on and raises the empty ones, so these figures depend on its size.", "The shares of the highest filled and the lowest empty state are means over any states that are degenerate with them. Those within 0.3 eV can differ, since a flatter band nearby can outweigh that state.", "The rest of the states lies in shells that aren't named, such as most elements' outer s, or in no orbital, as between the atoms. Most metals' empty p shells aren't projected on, so their neighbours' counts and shares take in part of that weight.", "These states are calculated without spin–orbit coupling, which would split W 5d.", "The remaining notes are on the crystal's structure and ground state.", "In our tests on oxides, the gap in r²SCAN with a U missed measured ones by 0.5 eV on average, and was about as often too wide as too narrow.", "With spin–orbit coupling a gap in r²SCAN+U is usually too narrow, so it needn't be nearer the real one than the gap without.", "r²SCAN+U can choose the wrong magnetic order, or give one to a crystal that really has none."], "caution": "The crystal's structure or ground state is in some doubt; see the notes after the results.", "structure": {"cell": {"a": 4.708, "b": 5.71, "c": 10.152}, "sites": [["Fe", "4a", 0, 0, 0], ["W", "4c", 0, 0.3715, 0.25], ["O", "8d", 0.1918, 0.2965, 0.0958], ["O", "8d", 0.2429, 0.0701, 0.3215]], "relaxed_in": "r²SCAN+U (U = 2.5 eV on Fe and 3 eV on W)", "starting_structure": "a calculated one from the Alexandria database"}, "values": {"filled_shells": {"Fe 3d": {"electrons_per_atom": 6.1, "centre_eV": -3.24, "lower_mark_eV": -6.0, "upper_mark_eV": -0.3}, "W 5d": {"electrons_per_atom": 3.0, "centre_eV": -5.99, "lower_mark_eV": -7.7, "upper_mark_eV": -3.3}, "O 2p": {"electrons_per_atom": 4.9, "centre_eV": -4.4, "lower_mark_eV": -7.1, "upper_mark_eV": -2.1}}, "shares_within_0.3_eV_of_the_valence_band_top_percent": {"Fe 3d": 91, "O 2p": 6, "W 5d": 2, "the rest": 2}, "shares_within_0.3_eV_of_the_conduction_band_bottom_percent": {"W 5d": 68, "O 2p": 23, "Fe 3d": 4, "the rest": 5}, "shares_of_the_highest_filled_state_percent": {"Fe 3d": 90, "O 2p": 5, "W 5d": 4, "the rest": 1}, "shares_of_the_lowest_empty_state_percent": {"W 5d": 70, "O 2p": 23, "Fe 3d": 5, "the rest": 2}}, "ground_state": {"method": "r²SCAN+U", "program": "our DFT code", "energy_above_hull_meV_per_atom": 41, "magnetic_order": "antiferromagnetic"}, "notes_on_the_results": {"notes": ["The remaining notes are on the crystal's structure and ground state.", "The crystal lies 41 meV per atom above another structure of this formula, a measured one (COD 9008124) in space group P2/c.", "The electrons with a U may settle in several states, and this is the lowest that a search found in this cell."]}, "run_times": {"this_property": ["Our DFT code, r²SCAN+U single point with density of states (24 atoms, 90 k-points, 720-point k-mesh for the density of states, spin-polarised): 64 s on 16 vCPUs (AMD EPYC)."]}}